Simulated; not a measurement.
{"material": "amorphous SiO₂/largely crystalline HfO₂ with an oxide layer of 75% Sr and 25% Ta", "family": "dipole layers between amorphous silica and largely crystalline hafnia", "design": {"dopant": "Sr", "codopant": "Ta", "share": 25}, "added_cations_1e14_per_cm2": {"Sr": 5.44, "Ta": 1.81}, "method": "Learned potentials made this structure. NEP89 quenched the two films, and PET-MAD relaxed them, and then, with every mass set to 25 u, melted the middle of the stack at 5000 K, held it at 3200 K for 4.5 ps, cooled it to 1400 K in 9 ps and then to 100 K, and relaxed it. r²SCAN at 500 eV (PAW, Γ point, dipole correction) then relaxed it for up to 12 steps, towards 0.12 eV/Å. Atoms tagged 0 stayed where the potentials put them, and those tagged 2 moved as one body. The undoped stacks' and crystalline oxides' values were calculated beforehand in the DFT code, with the same PAW files. A threshold shift is the vacuum step of a blank, which is the same stack with a layer of HfO₂, less this stack's.", "check_against_measurements": "This method missed its check: for six elements, differences between mean shifts were 0.32 V off, where 0.25 was allowed and predicting no change gives 0.44. That supports a large change's direction, and not its size. The other quantities are unchecked. Measured with Sr alone, in other stacks: the most negative of five caps of unknown dose (Kirsch et al., Applied Physics Letters, 2008), whose shifts were 0.25 to 0.6 V in size (Sivasubramani et al., VLSI Symposium 2007).", "limits": "There is no silicon channel, gate metal or fixed charge, and the layer was put at the interface by hand. The potentials have no explicit long-range electrostatics. PET-MAD's energies favour large dipoles more than r²SCAN's do, so it probably exaggerates differences between layers. The slab's free faces can set its gap. The melt's height is fixed by an assumed volume for each oxide, which the added thickness mostly repeats.", "note": "This is one small glass. Its step scatters from glass to glass by 0.6 to 1.2 V, depending on the layer, so only the mean of many is a prediction. A state's shares are as the DFT code divides it among the atoms, and another division would give other shares.", "zero_of_the_shifts": "The blank only adds HfO₂ to HfO₂, which should shift nothing, yet its vacuum step lies 0.26 ± 0.05 V from that of the stack with no layer, for an unknown cause. So the zero of these shifts is unsure by about that much, and those from the blank were mostly more negative than the measured ones.", "threshold_shift_of_all_cells_V": {"mean": -0.908, "standard_error": 0.078, "cells": 128, "mean_from_the_stack_with_no_layer": -0.643}, "r2SCAN": {"vacuum_step_hafnia_less_silica_eV": -1.025, "slab_gap_eV": 3.928, "highest_filled_state_shares": {"O": 0.95, "Si": 0.04, "Hf": 0.0, "Ta": 0.0, "Sr": 0.01}, "lowest_empty_state_shares": {"O": 0.4, "Si": 0.0, "Hf": 0.58, "Ta": 0.01, "Sr": 0.01}, "threshold_shift_V": -0.495, "largest_force_left_eV_per_angstrom": 0.114, "dopants": {"Sr": {"effective_coordination_number": 4.95, "oxygen_bond_angstrom": 2.521, "share_of_its_oxygens_on_Si": 0.46, "share_of_its_oxygens_on_Hf": 0.54}, "Ta": {"effective_coordination_number": 4.15, "oxygen_bond_angstrom": 1.911, "share_of_its_oxygens_on_Si": 0.22, "share_of_its_oxygens_on_Hf": 0.56}}, "Si_O_Si_bridges": 44, "oxygens_on_one_Si": 8, "O_O_bonds": 0}, "structure_from_the_learned_potentials": {"cell_angstrom": [10.5, 10.5, 29.0], "elements": "O Si O Si O O O Si O O Si Si O O Si Si O Si O Si O O O O O O Si O O Si Si O Si O O O O O O O O O Si O Si Si Si Si O O O O O O O O Si Si O O O O Si Si O O Si O O O O Si O O Hf O Hf O O O O O O O Hf Hf O Hf O O O O O O O O O O O Hf O Hf O O O Hf Hf O Hf O Hf O O O O Hf O O O O O Hf Hf Hf O Hf O Hf O O O O O Hf Hf O Hf Hf Hf O Hf O Hf O O O O O O Ta Sr Sr Sr Sr Sr O Ta O O O O O Sr", "tags": "1001101011100111000101100011100111001000000110010111100010001011001111101211211111111112221221112222222121112221222121212221111122212112222111221111111111111111111", "positions_angstrom": [[6.316, 1.498, 12.39], [8.084, 5.656, 6.519], [2.458, 1.23, 7.716], [0.454, 2.66, 13.042], [4.129, 6.077, 9.818], [4.621, 7.228, 5.424], [2.577, 3.207, 9.801], [8.967, 0.831, 7.104], [4.011, 7.286, 12.112], [5.631, 9.141, 13.003], [2.873, 3.416, 11.388], [7.81, 8.662, 6.721], [7.625, 8.585, 8.354], [8.53, 6.575, 10.666], [3.194, 6.356, 11.085], [6.634, 9.23, 9.494], [8.011, 5.58, 8.148], [2.859, 3.557, 5.686], [8.404, 7.239, 6.192], [8.002, 5.946, 12.107], [5.014, 1.647, 7.162], [7.307, 10.265, 10.561], [9.463, 9.18, 13.401], [6.356, 9.006, 6.089], [0.539, 3.223, 7.884], [4.599, 8.04, 7.888], [7.016, 1.305, 10.945], [9.363, 4.242, 9.734], [9.123, 6.04, 13.246], [5.016, 5.669, 5.838], [3.93, 6.607, 8.314], [5.837, 8.178, 10.432], [1.217, 7.416, 9.096], [2.685, 4.993, 11.79], [9.648, 1.973, 6.155], [4.716, 5.544, 7.416], [1.582, 0.787, 10.108], [10.43, 6.488, 8.872], [6.643, 5.344, 5.754], [5.637, 10.237, 8.677], [2.336, 6.854, 8.072], [2.965, 3.714, 7.298], [6.07, 1.26, 8.309], [8.453, 2.017, 10.917], [5.568, 7.896, 12.035], [10.417, 3.417, 6.365], [4.815, 8.59, 6.358], [10.403, 10.148, 12.536], [9.85, 0.458, 8.398], [10.005, 10.021, 10.944], [7.988, 5.824, 15.521], [1.966, 2.527, 12.429], [1.821, 7.13, 10.629], [3.967, 4.629, 5.091], [7.546, 1.38, 7.662], [0.984, 8.976, 8.963], [5.321, 2.512, 13.212], [3.644, 0.997, 6.573], [3.87, 9.921, 6.143], [9.304, 4.615, 6.134], [4.354, 2.985, 11.935], [1.226, 3.705, 5.383], [9.064, 5.776, 9.344], [8.901, 3.534, 11.087], [8.76, 9.914, 6.316], [3.258, 1.998, 5.327], [0.376, 10.406, 9.592], [4.379, 1.63, 14.23], [6.079, 1.99, 9.766], [7.683, 4.381, 11.756], [1.434, 9.648, 12.751], [2.073, 2.758, 8.25], [5.076, 5.175, 19.861], [3.194, 8.993, 22.087], [8.256, 3.515, 18.282], [8.638, 9.566, 16.379], [1.442, 7.879, 22.372], [3.158, 4.747, 18.316], [2.904, 9.864, 18.86], [6.52, 4.803, 17.736], [9.933, 7.518, 18.102], [8.411, 7.597, 20.279], [4.88, 2.405, 20.221], [5.274, 5.996, 15.417], [3.294, 0.977, 19.828], [3.248, 6.388, 19.673], [5.001, 10.355, 20.089], [10.192, 10.466, 23.475], [8.441, 4.064, 23.901], [4.94, 4.063, 23.909], [10.288, 1.189, 13.196], [8.444, 1.258, 23.85], [1.444, 9.318, 23.899], [4.878, 7.678, 20.178], [6.625, 2.341, 18.332], [0.674, 4.529, 16.929], [10.191, 8.993, 22.086], [8.441, 9.315, 23.901], [4.941, 6.506, 23.852], [3.193, 5.213, 23.477], [10.189, 1.216, 21.89], [3.194, 10.462, 23.478], [1.439, 6.507, 23.844], [8.412, 2.398, 20.2], [1.438, 1.259, 23.848], [10.03, 1.099, 19.772], [10.18, 6.496, 19.764], [0.823, 6.425, 15.096], [6.692, 10.464, 23.477], [3.194, 3.744, 22.086], [8.44, 2.628, 22.375], [8.433, 10.34, 19.965], [6.688, 3.744, 22.088], [3.194, 1.216, 21.895], [4.942, 9.314, 23.904], [1.436, 3.564, 18.468], [6.686, 6.467, 21.895], [1.497, 7.505, 20.185], [6.689, 8.995, 22.085], [1.454, 2.055, 20.138], [10.192, 6.466, 21.891], [8.44, 7.879, 22.375], [6.69, 5.212, 23.479], [9.95, 5.031, 15.36], [8.483, 3.468, 16.29], [8.465, 9.044, 18.232], [8.517, 5.181, 19.391], [4.884, 9.032, 18.486], [1.445, 4.065, 23.901], [3.193, 6.467, 21.894], [4.945, 1.257, 23.854], [4.748, 3.312, 16.406], [8.443, 6.504, 23.845], [4.922, 3.623, 18.526], [6.761, 6.362, 19.635], [10.193, 3.742, 22.086], [4.942, 7.876, 22.376], [1.444, 2.628, 22.374], [10.193, 5.213, 23.474], [10.339, 10.31, 18.32], [6.714, 0.918, 19.787], [6.627, 10.12, 18.236], [4.941, 2.626, 22.378], [6.69, 1.218, 21.894], [6.128, 3.626, 14.062], [1.047, 4.952, 19.764], [10.097, 2.509, 18.27], [4.417, 10.384, 16.728], [6.66, 7.672, 18.18], [3.782, 1.493, 16.126], [0.583, 7.352, 12.939], [9.907, 1.191, 15.962], [3.273, 0.135, 11.823], [1.388, 8.786, 17.379], [7.561, 8.313, 14.606], [3.264, 2.185, 18.127], [6.468, 4.7, 15.704], [6.639, 6.739, 12.516], [3.479, 7.414, 17.934], [10.217, 3.607, 11.986], [0.28, 3.401, 14.456], [1.994, 1.248, 15.922], [2.965, 5.657, 16.058]]}, "structure_after_r2SCAN": {"cell_angstrom": [10.5, 10.5, 29.0], "elements": "O Si O Si O O O Si O O Si Si O O Si Si O Si O Si O O O O O O Si O O Si Si O Si O O O O O O O O O Si O Si Si Si Si O O O O O O O O Si Si O O O O Si Si O O Si O O O O Si O O Hf O Hf O O O O O O O Hf Hf O Hf O O O O O O O O O O O Hf O Hf O O O Hf Hf O Hf O Hf O O O O Hf O O O O O Hf Hf Hf O Hf O Hf O O O O O Hf Hf O Hf Hf Hf O Hf O Hf O O O O O O Ta Sr Sr Sr Sr Sr O Ta O O O O O Sr", "tags": "1001101011100111000101100011100111001000000110010111100010001011001111101211211111111112221221112222222121112221222121212221111122212112222111221111111111111111111", "positions_angstrom": [[6.311, 1.489, 12.372], [8.084, 5.656, 6.519], [2.458, 1.23, 7.716], [0.311, 2.629, 13.005], [4.071, 6.003, 9.799], [4.621, 7.228, 5.424], [2.474, 3.187, 9.797], [8.967, 0.831, 7.104], [3.958, 7.186, 12.072], [5.466, 9.107, 12.842], [2.753, 3.338, 11.385], [7.81, 8.662, 6.721], [7.625, 8.585, 8.354], [8.566, 6.508, 10.677], [3.125, 6.269, 11.062], [6.605, 9.203, 9.477], [8.011, 5.58, 8.148], [2.859, 3.557, 5.686], [8.404, 7.239, 6.192], [7.883, 5.829, 12.025], [5.014, 1.647, 7.162], [7.237, 10.202, 10.595], [9.21, 9.15, 13.277], [6.356, 9.006, 6.089], [0.539, 3.223, 7.884], [4.599, 8.04, 7.888], [6.983, 1.261, 10.923], [9.342, 4.19, 9.634], [8.96, 5.834, 13.202], [5.016, 5.669, 5.838], [3.93, 6.607, 8.314], [5.808, 8.088, 10.337], [1.215, 7.418, 9.086], [2.604, 4.923, 11.785], [9.648, 1.973, 6.155], [4.716, 5.544, 7.416], [1.553, 0.732, 10.19], [10.43, 6.488, 8.872], [6.643, 5.344, 5.754], [5.637, 10.237, 8.677], [2.336, 6.854, 8.072], [2.965, 3.714, 7.298], [6.07, 1.26, 8.309], [8.438, 1.932, 10.824], [5.477, 7.834, 11.928], [10.417, 3.417, 6.365], [4.815, 8.59, 6.358], [10.24, 10.093, 12.49], [9.85, 0.458, 8.398], [9.929, 9.947, 10.884], [7.607, 5.916, 15.366], [1.867, 2.51, 12.493], [1.781, 7.09, 10.62], [3.967, 4.629, 5.091], [7.546, 1.38, 7.662], [0.984, 8.976, 8.963], [5.2, 2.438, 13.104], [3.644, 0.997, 6.573], [3.87, 9.921, 6.143], [9.304, 4.615, 6.134], [4.246, 2.863, 11.819], [1.226, 3.705, 5.383], [9.081, 5.745, 9.323], [8.858, 3.458, 10.964], [8.76, 9.914, 6.316], [3.258, 1.998, 5.327], [0.356, 10.387, 9.596], [4.251, 1.498, 14.05], [6.064, 1.983, 9.76], [7.592, 4.285, 11.592], [1.236, 9.543, 12.793], [2.073, 2.758, 8.25], [4.61, 5.052, 19.607], [2.71, 8.841, 21.791], [7.814, 3.4, 18.041], [8.254, 9.583, 16.201], [0.957, 7.727, 22.076], [2.672, 4.624, 18.104], [2.444, 9.717, 18.563], [6.076, 4.741, 17.534], [9.402, 7.332, 17.795], [7.943, 7.479, 19.979], [4.41, 2.266, 19.926], [4.89, 5.986, 15.183], [2.821, 0.83, 19.529], [2.808, 6.28, 19.4], [4.531, 10.229, 19.79], [9.708, 10.314, 23.179], [7.956, 3.911, 23.605], [4.455, 3.911, 23.612], [10.132, 1.152, 13.1], [7.959, 1.105, 23.554], [0.96, 9.165, 23.603], [4.418, 7.555, 19.89], [6.162, 2.248, 18.023], [0.177, 4.518, 16.809], [9.707, 8.841, 21.79], [7.956, 9.163, 23.605], [4.457, 6.354, 23.555], [2.709, 5.061, 23.181], [9.704, 1.064, 21.594], [2.71, 10.31, 23.182], [0.954, 6.355, 23.548], [7.936, 2.27, 19.904], [0.953, 1.107, 23.552], [9.575, 0.957, 19.493], [9.697, 6.334, 19.475], [0.482, 6.448, 15.0], [6.208, 10.312, 23.181], [2.71, 3.591, 21.79], [7.956, 2.476, 22.079], [7.95, 10.23, 19.688], [6.204, 3.592, 21.792], [2.709, 1.064, 21.599], [4.458, 9.162, 23.608], [0.961, 3.454, 18.243], [6.202, 6.315, 21.599], [1.018, 7.342, 19.851], [6.205, 8.843, 21.789], [0.985, 1.912, 19.853], [9.707, 6.313, 21.595], [7.956, 7.726, 22.079], [6.206, 5.06, 23.183], [9.557, 5.066, 15.208], [8.038, 3.506, 16.044], [8.013, 8.934, 18.015], [8.041, 5.043, 19.158], [4.419, 8.923, 18.187], [0.96, 3.913, 23.605], [2.709, 6.314, 21.598], [4.461, 1.105, 23.557], [4.281, 3.294, 16.153], [7.959, 6.352, 23.549], [4.46, 3.522, 18.275], [6.287, 6.249, 19.344], [9.708, 3.589, 21.79], [4.457, 7.724, 22.08], [0.959, 2.475, 22.078], [9.708, 5.061, 23.178], [9.959, 10.1, 18.158], [6.231, 0.81, 19.483], [6.167, 10.01, 17.948], [4.456, 2.474, 22.082], [6.206, 1.066, 21.597], [5.905, 3.627, 13.917], [0.501, 4.747, 19.573], [9.632, 2.34, 17.96], [3.959, 10.281, 16.463], [6.205, 7.564, 17.893], [3.417, 1.438, 15.876], [0.327, 7.278, 12.792], [9.527, 1.129, 15.702], [3.161, 0.043, 12.024], [0.911, 8.521, 17.137], [7.251, 8.344, 14.481], [2.823, 2.054, 17.84], [6.132, 4.746, 15.53], [6.559, 6.682, 12.416], [3.064, 7.262, 17.647], [10.182, 3.544, 11.848], [-0.027, 3.41, 14.361], [1.666, 1.293, 15.478], [2.612, 5.52, 15.815]]}, "run_times": ["melt and quench of 2 cells with the learned potential PET-MAD, 64 runs (163 atoms): 2,571 to 5,003 s each on 4 vCPUs (AMD EPYC, Intel Xeon).", "r²SCAN relaxation, 128 runs (163 atoms): 130 to 856 s each on 16 vCPUs (AMD EPYC, Intel Xeon).", "HSE06 single point, 4 runs (163 atoms): 419 to 709 s each on 16 vCPUs (AMD EPYC, Intel Xeon)."]}